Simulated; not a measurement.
{"formula": "Ce2N2Se", "space_group": "P-3m1", "property": "surface energy and band edges", "of": {"face": "(0 1 -1 1)", "termination": "N, with Ce at 0.78 Å beneath it as cut"}, "method": {"name": "r²SCAN on a slab, with HSE06 for the band edges that are marked so", "program": "dft", "known_error": "In our tests on ten faces, ionisation energies were on average 0.4 eV off in HSE06 and 0.8 in r²SCAN, and up to 1.1 and 1.7 too low (MgO), and seven faces' affinities 0.3 and 0.4 eV off on average, and up to 0.9 and 1.2; the surface energy is untested."}, "notes": ["The cut breaks 6.6 Ce–N (2.33 Å) and 6.6 Ce–Se (3.08 Å) bonds per nm², for the two new faces together.", "The slab is bare and stoichiometric. A learned potential (PET-OMat) chose its cut and starting positions, from which r²SCAN relaxed it, with its middle held. A reconstruction may have been missed.", "The remaining notes are on the crystal's structure and ground state.", "The gap in r²SCAN is typically 20 to 30% too narrow, by our tests."], "structure": {"cell": {"a": 3.929, "c": 6.984}, "sites": [["Ce", "2d", "1/3", "2/3", 0.2972], ["N", "2d", "1/3", "2/3", 0.6239], ["Se", "1a", 0, 0, 0]], "relaxed_in": "r²SCAN", "starting_structure": "a calculated one from the Materials Project", "slab": {"atoms": 35, "thickness_A": 21.4, "surface_cell": {"a": 3.93, "b": 8.01, "gamma": 104.2}}}, "values": {"surface_energy_J_per_m2": 0.7, "ionisation_energy_eV": 5.0, "electron_affinity_eV": 3.9, "ionisation_energy_hse06_eV": 5.32, "electron_affinity_hse06_eV": 3.42, "gap_at_face_eV": 1.1, "tensile_surface_stress_averaged_over_directions_N_per_m": 1.2, "outer_atoms_move_out_from_slab_middle_A": {"N": -0.25}}, "ground_state": {"method": "r²SCAN", "program": "dft", "energy_above_hull_meV_per_atom": 0, "magnetic_order": "none"}, "run_times": {"this_property": ["The learned potential PET-OMat, first guess at the structure, which DFT may not use (5 atoms): 9 s on 4 vCPUs (AMD EPYC).", "The learned potential PET-OMat, screening and relaxations of candidate slabs, 3 runs (at most 128 atoms): from 23 s (1 face) to 1.8 min (13 faces) on 16 vCPUs, summing to 3.1 min.", "r²SCAN relaxation in a fixed cell, 6 runs (cell with vacuum): from 15 s (20 atoms, 15 k-points, 6 steps) to 62 s (70 atoms, 9 k-points, 5 steps) on 16 vCPUs (AMD EPYC), summing to 2.9 min.", "r²SCAN single point, 6 runs: from 10 s (5 atoms, 144 k-points) to 52 s (25 atoms, 18 k-points, cell with vacuum) on 4 vCPUs (Intel Xeon), summing to 2.8 min.", "r²SCAN single point, 6 runs (cell with vacuum): from 14 s (50 atoms, 4 k-points) to 52 s (70 atoms, 9 k-points) on 16 vCPUs (AMD EPYC), summing to 2.4 min.", "r²SCAN single point with band energies, 3 runs (cell with vacuum): from 29 s (30 atoms, 40 k-points, bands at 26 k-points) to 70 s (70 atoms, 9 k-points, bands at 20 k-points) on 16 vCPUs (AMD EPYC), summing to 2.4 min.", "r²SCAN single point with band energies, 2 runs (5 atoms, bands at 1 k-point): 4 s (81 k-points) and 6 s (196 k-points) on 4 vCPUs (Intel Xeon).", "HSE06 single point with band energies (5 atoms, 196 k-points, bands at 3 k-points): 33 s on 16 vCPUs (AMD EPYC).", "HSE06 single point, 3 runs (cell with vacuum): from 3.2 min (20 atoms, 15 k-points) to 84 min (50 atoms, 4 k-points) on 16 vCPUs, summing to 1.7 h.", "Together these used 30 vCPU-hours.", "These runs were for 3 cuts of its faces together."]}}